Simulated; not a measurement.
{"formula": "C5H14N2O7Se2V", "space_group": "P2_1", "property": "magnetic ordering temperature, exchange couplings and magnons", "method": {"name": "r²SCAN+rVV10 fit to collinear orders' energies, with a classical Monte Carlo", "program": "The DFT code and UppASD 6.0.2", "known_error": "On insulators in our tests, it came within a quarter of the measured ordering temperature for 8 of 17, and was mostly too high."}, "notes": ["These values belong to the calculated collinear order, which may well not be the real one, and another order would have others.", "The couplings are from the energies of collinear orders, with the relaxed crystal held. 17 runs were made, in cells of up to 124 atoms. The k-meshes have 8 to 27 points.", "The Curie–Weiss temperature is much rougher than an ordering temperature, and can have the wrong sign where couplings compete.", "A coupling's neighbours are the number of such pairs that an atom of its first site has, on average.", "With the same couplings, quantum spins S would have mean-field and Curie–Weiss temperatures (S + 1)/S times as large as these classical ones.", "The remaining notes are on the crystal's structure and ground state.", "Without a U, the gap in r²SCAN+rVV10 of a compound with moments on an open d shell can be several times too narrow.", "r²SCAN+rVV10 can choose the wrong magnetic order, or give one to a crystal that really has none."], "caution": "Some of these results are doubtful; see the notes after them.", "values": {"curie_temperature_K": 1.6, "mean_field_temperature_K": 4.0, "curie_weiss_temperature_K": 4.0, "model_keeps_the_order": true, "magnon_bandwidth_meV": 4.5, "mean_spins_with_what_they_induce_μB": {"V": 1.0}, "chief_couplings": [{"pair": "V–V", "distance_Å": 6.31, "neighbours": 2, "J_meV": 0.35}, {"pair": "V–V", "distance_Å": 6.31, "neighbours": 2, "J_meV": 0.21}, {"pair": "V–V", "distance_Å": 8.54, "neighbours": 2, "J_meV": -0.03}, {"pair": "V–V", "distance_Å": 8.71, "neighbours": 2, "J_meV": -0.02}, {"pair": "V–V", "distance_Å": 8.75, "neighbours": 2, "J_meV": 0.0}]}, "structure": {"cell": {"a": 7.861, "b": 8.545, "c": 8.705, "beta": 90.24}, "sites": [["N", "2a", 0.0933, 0, 0.1793], ["N", "2a", 0.1093, 0.7464, 0.6985], ["H", "2a", 0.0572, 0.4986, 0.3809], ["H", "2a", 0.1018, 0.4732, 0.1863], ["H", "2a", 0.1156, 0.2081, 0.4244], ["H", "2a", 0.123, 0.5596, 0.9505], ["H", "2a", 0.1295, 0.9416, 0.2814], ["H", "2a", 0.1372, 0.3791, 0.8457], ["H", "2a", 0.1403, 0.2143, 0.0726], ["H", "2a", 0.1537, 0.5244, 0.602], ["H", "2a", 0.1548, 0.8057, 0.7962], ["H", "2a", 0.1543, 0.9365, 0.0899], ["H", "2a", 0.16, 0.8011, 0.5997], ["H", "2a", 0.2658, 0.4412, 0.3232], ["H", "2a", 0.2988, 0.1541, 0.205], ["H", "2a", 0.3136, 0.5923, 0.7298], ["V", "2a", 0.3978, 0.1477, 0.7498], ["C", "2a", 0.08, 0.2568, 0.3122], ["C", "2a", 0.0938, 0.5, 0.8426], ["C", "2a", 0.1302, 0.4276, 0.3007], ["C", "2a", 0.1619, 0.1611, 0.1854], ["C", "2a", 0.1768, 0.5846, 0.7107], ["O", "2a", 0.1945, 0.1587, 0.7593], ["O", "2a", 0.2223, 0.8725, 0.4364], ["O", "2a", 0.2476, 0.828, 0.9686], ["O", "2a", 0.4429, 0.9435, 0.6515], ["O", "2a", 0.4822, 0.0472, 0.9378], ["O", "2a", 0.4713, 0.2412, 0.5548], ["O", "2a", 0.4856, 0.3419, 0.8452], ["Se", "2a", 0.4296, 0.921, 0.4546], ["Se", "2a", 0.4604, 0.8473, 0.9623]], "relaxed_in": "r²SCAN+rVV10", "starting_structure": "a measured one from the Crystallography Open Database"}, "ground_state": {"method": "r²SCAN+rVV10", "program": "dft", "energy_above_hull_meV_per_atom": 220, "magnetic_order": "ferromagnetic", "kind_of_order_is_decided_in_this_method": false}, "notes_on_the_results": {"notes": ["They are fitted to E = −Σ J e·e over pairs of unit vectors, so a positive J favours parallel spins. There are 7 couplings, out to 8.8 Å, which take in those of longer bonds. Of the couplings, 2 are too small to tell from none, and taken as none. The fit misses the energies by 0.00 meV per spin, where those energies span 1.1 meV per spin.", "All of one atom's couplings add up to: V +1.04 meV.", "In the model this order is stable against every small turn, so no spiral, canting or other order lies lower.", "In one direction its order has next to no stiffness, since its layers or chains are hardly coupled or since couplings cancel, and a lone layer or chain of such spins never quite orders. So the Monte Carlo's figure is only an estimate: the temperature at which the order spreads across the finite sample that was simulated, or across one of its layers. Whether and where the real crystal orders would depend on its anisotropy and on quantum fluctuations, which are left out.", "The magnons are from linear spin-wave theory without anisotropy, and the long waves' energy doesn't go as the square of their wavevector, so no stiffness is given for them.", "The remaining notes are on the crystal's structure and ground state.", "The magnetic order is undecided, since the lowest states are too close to rank with confidence."]}, "run_times": {"this_property": ["r²SCAN+rVV10 single point, 17 runs (spin-polarised): from 21 s (124 atoms, 8 k-points) to 45 s (124 atoms, 12 k-points) on 16 vCPUs (AMD EPYC), summing to 8.8 min.", "UppASD, classical Heisenberg Monte Carlo temperature scan with the model's ground state and spin waves (2 spins and 10 couplings per cell, supercells of some thousands of spins): 31 s on 16 vCPUs (Intel Xeon).", "Together these used 2.5 vCPU-hours."]}}